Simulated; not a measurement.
{"formula": "C5H10Ag2N4S2", "space_group": "P2/c", "property": "orbital make-up of the electronic states", "method": {"name": "r²SCAN+rVV10, with Löwdin's projections of the states", "program": "our DFT code", "known_error": "In our tests on 61 crystals, our DFT code and VASP agreed within 0.05 eV on a centre and 1 point on a share nine times in ten, but another choice of orbitals often changes a share by 10 to 60% of itself, and typically moves a centre by 0.1 eV, or by 0.3 for an early metal's d and 0.7 for a metal's p."}, "notes": ["Our DFT code projects the states on free atoms' orbitals, made orthogonal by Löwdin's method, and our own script averages over energy, so counts and shares are approximate.", "A shell's centre is the mean energy of the middle 80% of its filled states, over all its element's atoms, and its marks are the means around their 10% and 90% points. Its count includes its share of the bonds, so a formally empty shell has one too.", "What a shell has below the lowest energy that is counted, as in the 2s bands of N, O and F, is left out, so its count can be short.", "Energies are from the valence-band top, and states are counted down to −12 eV. A shell may have gaps between its marks, so its centre is a mean and needn't be a level. Weight in a distant band can pull a mark far out, and the centre too.", "The shares of the highest filled and the lowest empty state are means over any states that are degenerate with them. Those within 0.3 eV can differ, since a flatter band nearby can outweigh that state.", "The remaining notes are on the crystal's structure and ground state.", "r²SCAN+rVV10 puts Cu's and Ag's filled d levels too high, so such a compound's gap is typically 0.6 to 1.1 eV too narrow, and can close."], "caution": "Some of these results are doubtful; see the notes after them.", "structure": {"cell": {"a": 5.809, "b": 6.371, "c": 14.081, "beta": 92.18}, "sites": [["Ag", "4g", 0.3997, 0.2178, 0.0407], ["C", "2e", 0, 0.365, 0.25], ["C", "4g", 0.1102, 0.2158, 0.5694], ["C", "4g", 0.1735, 0.2351, 0.3084], ["N", "4g", 0.0657, 0.254, 0.9704], ["N", "4g", 0.3249, 0.3689, 0.3692], ["H", "4g", 0.0935, 0.4679, 0.2022], ["H", "4g", 0.0866, 0.1252, 0.3546], ["H", "4g", 0.225, 0.4516, 0.4141], ["H", "4g", 0.2803, 0.1423, 0.2619], ["H", "4g", 0.3997, 0.4813, 0.3292], ["S", "4g", 0.357, 0.1659, 0.6248]], "relaxed_in": "r²SCAN+rVV10", "starting_structure": "a measured one from the Crystallography Open Database"}, "values": {"filled_shells": {"Ag 4d": {"electrons_per_atom": 9.8, "centre_eV": -2.46, "lower_mark_eV": -4.2, "upper_mark_eV": -1.0}, "C 2p": {"electrons_per_atom": 2.6, "centre_eV": -5.2, "lower_mark_eV": -8.0, "upper_mark_eV": -3.0}, "N 2p": {"electrons_per_atom": 3.9, "centre_eV": -4.96, "lower_mark_eV": -8.1, "upper_mark_eV": -1.2}, "H 1s": {"electrons_per_atom": 0.6, "centre_eV": -5.74, "lower_mark_eV": -9.7, "upper_mark_eV": -3.2}, "S 3p": {"electrons_per_atom": 4.3, "centre_eV": -3.0, "lower_mark_eV": -6.7, "upper_mark_eV": -0.4}}, "shares_within_0.3_eV_of_the_valence_band_top_percent": {"Ag 4d": 35, "S 3p": 34, "N 2p": 23, "C 2p": 2, "the rest": 5}, "shares_within_0.3_eV_of_the_conduction_band_bottom_percent": {"C 2p": 17, "N 2p": 12, "H 1s": 7, "S 3p": 2, "Ag 4d": 2, "the rest": 61}, "shares_of_the_highest_filled_state_percent": {"S 3p": 36, "Ag 4d": 34, "N 2p": 23, "C 2p": 2, "the rest": 5}, "shares_of_the_lowest_empty_state_percent": {"C 2p": 11, "H 1s": 8, "N 2p": 6, "Ag 4d": 3, "S 3p": 2, "the rest": 71}}, "ground_state": {"method": "r²SCAN+rVV10", "program": "our DFT code", "energy_above_hull_meV_per_atom": 178, "magnetic_order": "none"}, "notes_on_the_results": {"notes": ["The rest of the states lies in shells that aren't named, such as most elements' outer s, or in no orbital, as between the atoms. At the conduction-band bottom it is so large that the named shells are a poor description. Most metals' empty p shells aren't projected on, so their neighbours' counts and shares take in part of that weight."]}, "run_times": {"this_property": ["Our DFT code, r²SCAN+rVV10 single point with density of states (46 atoms, 60 k-points, 360-point k-mesh for the density of states): 75 s on 16 vCPUs (AMD EPYC)."]}}